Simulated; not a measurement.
{"material": "amorphous Ga₁₁Sb₇Se₈₂", "family": "selector and phase-change alloys", "design": {"base": "Se", "second": "Sb", "second_percent": 7, "third": "Ga", "third_percent": 11, "fourth": null, "fourth_percent": 0}, "nominal_atomic_percent": {"Ga": 11.0, "Sb": 7.0, "Se": 82.0}, "method": "One cell of this glass. A learned potential (a NEP) made a melt of about 100 atoms at 1400 K. The DFT code then cooled it on r²SCAN+rVV10's own forces, from 1200 to 300 K at 14 K/ps under 0.3 GPa, at Γ, with large-core PAW datasets, a cutoff of 300 eV, a smearing of 0.15 eV, steps of 10 fs and a loose convergence of the electrons. It then relaxed the atoms and the volume at 0 K, with its usual datasets. One cell's values scatter about the glass's. The load was chosen to bring six trial glasses near their measured densities when a learned potential cooled them. So fast a quench leaves more disorder than a real glass has, and the composition may really crystallise or unmix. The DFT code calculated the cells in r²SCAN+rVV10 at Γ, without spin. A cell counts as relaxed if no force is over 0.15 eV/Å. A learned potential proposes how the ions follow a strain or a field, and directions in which it slides are pinned. That can leave one cell's modulus a fifth too high. The moduli are Voigt's averages, an upper bound. Neighbours are counted within 0.4 Å of the sum of their covalent radii but not across four-membered rings, and their means are over the atoms. The mean bond length averages each kind of bond's median. The formation energy is from the elements' crystals, in the same build and at the same cutoff but on their own k-meshes, with no correction. The electrons' responses are plain r²SCAN's. ε∞ and the Born charges are by perturbation theory, on a shifted 2×2×2 mesh. The spectrum is the DFT code's, of independent electrons on a 2×2×2 mesh, with the empty bands raised by HSE06's shift. Tauc's line is fitted where α is 100,000 to 400,000 per cm. The index is at 1550 nm, from that spectrum alone. The index leaves out the defects' absorption, below the Tauc gap or under 0.25 eV in r²SCAN. From that cut up to the foot of the range of Tauc's fit, or to 0.2 eV above the cut if that is higher, ε₂ is capped by a curve of Tauc's form, (1 − cut/E)², which is scaled to meet the spectrum there, so that ε₂ falls to zero with no step. That shape is a choice. The cut, and the share of ε₂ that the cap keeps, are the whole glass's. A nearly gapless cell's index can be a fifth from the others'. In plain r²SCAN this cell's gap is 0.72 eV at Γ, but 0.64 eV on the spectrum's mesh, so a gap at Γ overstates its band gap.", "check_against_measurements": "None of these values has been checked against measurements.", "atoms_in_the_cell": {"Ga": 11, "Sb": 7, "Se": 82}, "density_g_per_cm3": 4.462, "youngs_modulus_gpa": null, "mean_coordination": 2.42, "mean_bond_length_angstrom": 2.431, "formation_energy_ev_per_atom": -0.131, "static_dielectric_constant": 12.518, "refractive_index": 2.733, "tauc_gap_ev": 1.449, "bulk_modulus_gpa": null, "shear_modulus_gpa": null, "electronic_dielectric_constant": 7.763, "hse06_gap_between_levels_at_gamma_ev": 1.169, "failures": [], "structure_relaxed_by_dft": {"cubic_cell_side_angstrom": 14.442, "positions_angstrom": {"Ga": [[5.952, 11.938, 3.862], [12.568, 11.361, 2.789], [13.293, 5.176, 0.654], [14.282, 13.107, 5.529], [6.863, 6.771, 0.52], [6.704, 1.718, 12.356], [4.556, 8.817, 12.743], [7.697, 9.54, 13.096], [7.252, 12.954, 0.441], [5.994, 12.083, 11.764], [2.561, 11.022, 4.589]], "Sb": [[0.749, 13.914, 9.706], [1.811, 6.046, 9.643], [3.139, 8.831, 2.136], [9.991, 0.957, 12.723], [1.049, 9.714, 11.227], [0.028, 2.297, 7.014], [10.938, 3.36, 2.563]], "Se": [[13.047, 11.155, 5.114], [10.123, 5.363, 4.079], [2.439, 1.259, 7.338], [0.737, 6.639, 12.749], [2.466, 3.626, 2.256], [12.2, 3.381, 9.969], [0.651, 4.463, 13.654], [0.03, 2.911, 9.572], [10.152, 8.685, 7.742], [14.263, 11.831, 13.637], [10.968, 1.454, 9.198], [2.753, 8.486, 9.692], [9.017, 2.393, 8.357], [11.77, 10.226, 11.194], [5.146, 12.578, 13.906], [5.264, 14.014, 4.945], [4.828, 13.439, 10.058], [8.288, 12.829, 11.528], [7.911, 12.076, 2.529], [10.881, 9.723, 2.227], [5.775, 2.154, 3.027], [8.303, 5.719, 9.758], [9.277, 6.924, 0.69], [9.959, 6.762, 10.885], [5.491, 3.041, 7.7], [6.077, 9.078, 0.368], [13.421, 3.971, 2.725], [9.784, 12.574, 8.78], [8.697, 2.989, 11.81], [5.792, 3.704, 1.37], [4.004, 9.378, 5.841], [4.127, 6.479, 12.695], [1.259, 1.847, 1.219], [9.047, 11.171, 5.446], [4.921, 4.959, 6.488], [1.518, 6.902, 7.197], [11.872, 1.276, 4.756], [4.679, 2.949, 12.605], [3.112, 1.198, 12.464], [10.085, 9.087, 5.403], [8.894, 11.621, 13.512], [9.669, 8.05, 13.12], [2.904, 0.481, 0.265], [14.018, 0.613, 4.087], [12.386, 5.913, 7.836], [6.215, 10.313, 5.744], [12.425, 8.284, 7.989], [7.439, 7.207, 8.082], [11.983, 11.469, 13.239], [5.171, 6.657, 8.102], [13.545, 14.219, 7.676], [2.136, 12.784, 5.995], [4.37, 7.692, 4.111], [11.938, 11.602, 9.346], [3.564, 2.581, 8.945], [6.63, 0.564, 10.162], [7.883, 0.852, 14.412], [12.217, 7.869, 2.774], [10.385, 14.146, 3.473], [10.999, 4.361, 14.376], [12.983, 5.342, 5.653], [13.939, 6.566, 10.717], [6.069, 5.792, 2.547], [11.897, 2.163, 14.053], [6.283, 9.684, 11.15], [1.068, 11.382, 9.204], [5.655, 12.054, 8.069], [13.05, 14.124, 11.208], [3.886, 11.374, 2.583], [8.271, 4.183, 4.968], [0.299, 10.87, 1.686], [11.789, 13.446, 1.79], [0.962, 5.062, 5.847], [2.868, 10.481, 12.935], [10.327, 12.833, 6.517], [6.393, 5.801, 12.833], [1.003, 9.418, 3.642], [14.366, 14.25, 13.104], [8.88, 2.156, 5.954], [3.508, 2.594, 4.005], [6.659, 13.725, 6.782], [13.406, 7.552, 0.726]]}}, "notes_on_the_results": {"why_null": "Values of youngs_modulus_gpa, bulk_modulus_gpa and shear_modulus_gpa that aren't known to be sound are left out."}, "run_times": ["melt and quench on a learned NEP in LAMMPS, and an anneal on PET-MAD-S 1.6, of which only 4 hot melts are used here, 6 runs (100 atoms): 1,021 to 1,229 s each on 4 vCPUs (AMD EPYC).", "r²SCAN+rVV10 dynamics in the DFT code, for one of a quench's four stages, 16 runs (100 atoms): 197 to 403 s each on one H100.", "r²SCAN+rVV10 relaxation, 4 runs (100 atoms): 180 to 300 s each on 8 vCPUs (Intel Xeon).", "r²SCAN optical spectrum and HSE06 levels in the DFT code, 4 runs (100 atoms): 99 to 440 s each on 16 vCPUs (AMD EPYC, Intel Xeon).", "r²SCAN+rVV10 elastic constants in the DFT code, with the ions' moves proposed by the learned potential PET-MAD-S 1.6, 4 runs (100 atoms): 261 to 904 s each on 16 vCPUs (AMD EPYC, Intel Xeon).", "r²SCAN response to a field in the DFT code, 4 runs (100 atoms): 21 to 37 s each on one H100.", "r²SCAN+rVV10 force constants in the DFT code, along moves proposed by the learned potential PET-MAD-S 1.6, 4 runs (100 atoms): 124 to 482 s each on 16 vCPUs (AMD EPYC, Intel Xeon)."]}